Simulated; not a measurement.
{"formula": "BaSc2(SeO3)4", "space_group": "P-1", "property": "effective masses", "method": {"name": "r²SCAN without spin–orbit coupling or phonons, as the bare bands' conductivity masses, averaged over each edge's carriers at 300 K", "program": "The DFT code and BoltzTraP2 26.3.1", "known_error": "In our tests against HSE06 with spin–orbit coupling, r²SCAN's mean masses were 8% off for the electrons of 12 semiconductors and 13% off for the holes of nine, which were mostly too light."}, "notes": ["A carrier's mass is the harmonic mean over directions.", "The distance to the next band is the least at one k-point, among the states within 0.1 eV of the edge.", "Coordinates of k are in the reciprocal axes of the conventional cell.", "The remaining notes are on the crystal's structure and ground state.", "The gap in r²SCAN is typically 20 to 30% too narrow, by our tests."], "caution": "Some of these results are doubtful; see the notes after them.", "values": {"electron_mass_mₑ": 3.0, "electron_masses_by_direction_mₑ": {"at 33° from the normal to the bc plane": 2.3, "at 28° from the normal to the ab plane": 2.6, "at 17° from b": 5.3}, "electron_density_of_states_mass_mₑ": 4.1, "effective_density_of_conduction_states_at_300_K_per_cm3": 2.1e+20, "conduction_bottom_at": "Γ", "distance_to_the_next_conduction_band_eV": 0.09, "hole_mass_mₑ": 2.4, "hole_masses_by_direction_mₑ": {"at 26° from the normal to the ac plane": 1.4, "at 21° from the normal to the ab plane": 2.8, "at 34° from a": 5.8}, "hole_density_of_states_mass_mₑ": 2.6, "effective_density_of_valence_states_at_300_K_per_cm3": 1e+20, "valence_top_at": "zone-boundary point k = (0.5, 0.5, 0)", "distance_to_the_next_valence_band_eV": 0.25}, "structure": {"cell": {"a": 5.376, "b": 7.077, "c": 7.972, "alpha": 85.61, "beta": 89.51, "gamma": 85.04}, "sites": [["Ba", "1a", 0, 0, 0], ["Sc", "1b", 0, 0, 0.5], ["Sc", "1e", 0.5, 0.5, 0], ["Se", "2i", 0.0061, 0.548, 0.7353], ["Se", "2i", 0.4771, 0.1991, 0.6866], ["O", "2i", 0.0241, 0.7116, 0.5719], ["O", "2i", 0.1602, 0.6424, 0.8937], ["O", "2i", 0.2459, 0.9364, 0.2999], ["O", "2i", 0.2745, 0.0301, 0.6781], ["O", "2i", 0.2974, 0.4142, 0.2093], ["O", "2i", 0.4374, 0.2412, 0.8946]], "relaxed_in": "r²SCAN", "starting_structure": "a calculated one from the Open Quantum Materials Database"}, "ground_state": {"method": "r²SCAN", "program": "dft", "energy_above_hull_meV_per_atom": 0, "magnetic_order": "none"}, "notes_on_the_results": {"notes": ["HSE06 puts the conduction bottom at zone-boundary point k = (0.5, 0.5, 0), so the electrons' masses may differ from these."]}, "run_times": {"this_property": ["r²SCAN single point with band energies, 5 runs (19 atoms, 36 k-points): from 18 s (bands at 98 k-points) to 28 s (bands at 320 k-points) on 16 vCPUs (AMD EPYC), summing to 1.8 min.", "BoltzTraP2, band interpolation and Boltzmann transport (19 atoms, 5 bands, 634 irreducible k-points): 9 s on 4 vCPUs (AMD EPYC).", "Together these used 29 vCPU-minutes."]}}